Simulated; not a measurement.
{"formula": "BiCuSCl2", "space_group": "Cmcm", "property": "Seebeck coefficient against doping and temperature", "of": {"carriers": "electrons"}, "method": {"name": "Boltzmann equation at a constant relaxation time, on r²SCAN's bands with spin–orbit coupling", "program": "The DFT code and BoltzTraP2 26.3.1", "known_error": "In our tests on 18 doped crystals with gaps under 1 eV in r²SCAN, it missed 76 measured coefficients by 24 μV/K in the median, and nine in ten by under 100. Our checks add no k-points between the lines that a note describes, so a value can occasionally be off by several times what they show, above all where many bands cross near an edge, as in a supercell."}, "notes": ["The undoped values hang on the gap, and the coefficient above all on the assumption that electrons and holes have the same relaxation time. At 300 K they hold only for a perfect crystal, since a real one's defects can outnumber so few carriers.", "Each mass is that of one parabolic band with as many electrons and the same conductivity or Seebeck coefficient. Those are of the electrons alone, and count the undoped crystal's own among them.", "While one sign of carrier conducts, the coefficient depends on how the relaxation time changes with energy, and not on its length. The second set of values has scattering in proportion to the density of states, which in doped crystals missed measurements by more, nearly always falling short, and sometimes had the wrong sign.", "The highest power factor is sought among the dopings of 10¹⁷ to 10²¹ per cm³ that give the coefficient the carriers' own sign, and leave the Fermi level within 0.5 eV of the gap.", "Doping only moves the Fermi level in the static crystal's bands, which is crude at 10²¹ per cm³. Phonon drag and polarons are left out, and whether the crystal can be so doped or so heated isn't calculated.", "The remaining notes are on the crystal's structure and ground state.", "r²SCAN binds monovalent Cu in halides too weakly against divalent Cu and the metal, by 0.3 to 0.5 eV for each Cu atom in our tests against measurement. So it makes the real CuCl, CuBr and CuI unstable, and halides with less Cu too stable.", "The ground state's two gaps alone don't show whether spin–orbit coupling has inverted the bands.", "r²SCAN puts Cu's and Ag's filled d levels too high, so such a compound's gap is typically 1 to 2 eV too narrow, and can close.", "With spin–orbit coupling a gap in r²SCAN is usually too narrow, unless the bands are inverted, so it needn't be nearer the real one than the gap without."], "caution": "Some of these results are doubtful; see the notes after them.", "structure": {"cell": {"a": 4.04, "b": 12.805, "c": 8.482}, "sites": [["Bi", "4c", 0, 0.2971, 0.25], ["Cu", "4a", 0, 0, 0], ["S", "4c", 0, 0.9365, 0.25], ["Cl", "8f", 0, 0.3527, 0.5623]], "relaxed_in": "r²SCAN", "starting_structure": "a measured one from the Crystallography Open Database"}, "values": {"net_doping_per_cm3": [1e+18, 1e+19, 1e+20, 1e+21], "seebeck_coefficient_microvolt_per_K": {"300 K": [-539, -342, -158, -35], "600 K": [-242, -373, -232, -69], "900 K": [-138, -174, -247, -98]}, "seebeck_coefficient_with_scattering_by_density_of_states_microvolt_per_K": {"300 K": [-488, -293, -116, -24], "600 K": [-390, -362, -189, -46], "900 K": [-268, -272, -224, -67]}, "seebeck_coefficient_by_axis_microvolt_per_K": {"a": {"300 K": [-544, -347, -162, -39], "600 K": [-424, -411, -238, -75], "900 K": [-311, -317, -271, -103]}, "b": {"300 K": [-519, -327, -177, -39], "600 K": [225, -217, -272, -86], "900 K": [156, 103, -210, -125]}, "c": {"300 K": [-527, -330, -142, -7], "600 K": [17, -283, -200, -25], "900 K": [131, 80, -158, -51]}}, "conductivity_over_relaxation_time_1e18_per_ohm_m_s": {"300 K": [0.038, 0.38, 3.5, 23], "600 K": [0.17, 0.36, 3.0, 22], "900 K": [1.1, 1.2, 2.9, 20]}, "conductivity_over_relaxation_time_by_axis_1e18_per_ohm_m_s": {"a": {"300 K": [0.082, 0.81, 7.7, 56], "600 K": [0.31, 0.79, 6.8, 54], "900 K": [2.0, 2.3, 6.5, 50]}, "b": {"300 K": [0.0038, 0.037, 0.3, 4.2], "600 K": [0.042, 0.049, 0.35, 3.9], "900 K": [0.3, 0.29, 0.44, 3.7]}, "c": {"300 K": [0.029, 0.28, 2.5, 9.4], "600 K": [0.14, 0.25, 1.8, 8.5], "900 K": [0.96, 0.95, 1.6, 7.5]}}, "undoped_seebeck_coefficient_microvolt_per_K": {"300 K": -364, "600 K": -193, "900 K": -133}, "undoped_seebeck_coefficient_with_scattering_by_density_of_states_microvolt_per_K": {"300 K": -697, "600 K": -382, "900 K": -268}, "undoped_seebeck_coefficient_by_axis_microvolt_per_K": {"a": {"300 K": -703, "600 K": -411, "900 K": -310}, "b": {"300 K": 602, "600 K": 283, "900 K": 162}, "c": {"300 K": null, "600 K": 84, "900 K": 137}}, "undoped_conductivity_over_relaxation_time_1e18_per_ohm_m_s": {"300 K": 0.0007, "600 K": 0.15, "900 K": 1.1}, "undoped_conductivity_over_relaxation_time_by_axis_1e18_per_ohm_m_s": {"a": {"300 K": 0.0012, "600 K": 0.28, "900 K": 2.0}, "b": {"300 K": 0.00023, "600 K": 0.044, "900 K": 0.3}, "c": {"300 K": 0.00065, "600 K": 0.14, "900 K": 0.96}}, "undoped_carriers_of_each_sign_per_cm3": {"300 K": 1.3e+16, "600 K": 3.6e+18, "900 K": 2.9e+19}, "fermi_level_above_the_conduction_band_bottom_eV": {"300 K": [-0.1, -0.04, 0.04, 0.21], "600 K": [-0.18, -0.13, -0.01, 0.2], "900 K": [-0.17, -0.16, -0.06, 0.19]}, "conductivity_mass_in_electron_masses": {"300 K": [0.74, 0.75, 0.8, 1.2], "600 K": [0.9, 0.9, 0.94, 1.3], "900 K": [1.1, 1.1, 1.1, 1.4]}, "seebeck_mass_in_electron_masses": {"300 K": [1.4, 1.4, 1.4, 1.2], "600 K": [1.4, 1.4, 1.4, 1.2], "900 K": [1.3, 1.3, 1.3, 1.2]}, "highest_power_factor_over_relaxation_time_1e10_W_per_m_K2_s": {"300 K": 8.8, "600 K": 18, "900 K": 25}, "doping_at_that_power_factor_per_cm3": {"300 K": 1e+20, "600 K": 2e+20, "900 K": 4e+20}, "seebeck_coefficient_at_that_power_factor_microvolt_per_K": {"300 K": -155, "600 K": -166, "900 K": -166}, "gap_of_these_bands_eV": 0.45}, "ground_state": {"method": "r²SCAN", "program": "dft", "energy_above_hull_meV_per_atom": 31, "magnetic_order": "none"}, "notes_on_the_results": {"notes": ["The undoped crystal's own electrons and holes change the coefficient by 10 μV/K or more up to 10¹⁹ per cm³ at 600 K and up to 10²⁰ at 900 K, and the second set's often at heavier doping and lower temperature too. Those values hang on the gap, and on giving electrons and holes the same relaxation time. r²SCAN usually makes a gap too narrow. HSE06 gives these bands a gap of 1.26 eV.", "The bands have a gap of 0.45 eV, against a gap of 0.77 eV without spin–orbit coupling.", "Within 0.3 eV of their bottom, the conduction bands have minima at a point near k = (0, 0.65, 0) (2 valleys). Here k is in the reciprocal axes of the conventional cell. Valleys with a barrier of under 15 meV between them count as one. Where two bands cross, the interpolation can make the crossing look like a valley.", "The sums count the calculated bands' states within 1.2 eV of the band edges, with BoltzTraP2's limit on the Fermi function's argument (fd._FD_XMAX) set to 60. For the second set, our script finds the mean squared velocity at each energy in bins of 0.005 meV, on up to eight randomly shifted k-meshes.", "BoltzTraP2 interpolated the bands from 640 k-points that symmetry leaves distinct, and misses further points near the edges by about 1 meV. The crystal's lattice planes lie up to 8.5 Å apart, so each k-point near a band edge was put on a line of 12 across the zone, at right angles to those planes. As a check, the sums were repeated with lines of half as many, and with a Fourier series that is smoother from one line to the next, each time with other random shifts. That changes the given tables of Seebeck coefficients and conductivities by 4% or less, with a coefficient's size taken as at least 86 μV/K and at most 500. Any that it changes by over 5%, or doesn't give, is null, as is an axis's coefficient wherever its conductivity is. So is any mass or power factor that rests on one, or itself changes by over 10%, or whose best doping isn't settled.", "The values without an axis are for grains of all orientations side by side. It can conduct under 5% as well along b as it does at best, so the coefficient there is of little use, and a few carriers of the other sign can set it."]}, "run_times": {"this_property": ["r²SCAN+SOC single point with band energies, 3 runs (10 atoms, 96 k-points): from 16 s (bands at 40 k-points) to 43 s (bands at 187 k-points) on 16 vCPUs (AMD EPYC), summing to 83 s.", "r²SCAN+SOC single point with band energies, 2 runs (10 atoms, 96 k-points): 45 s (bands at 191 k-points) and 2.5 min (bands at 190 k-points) on 16 vCPUs (Intel Xeon).", "BoltzTraP2, band interpolation and Boltzmann transport, 3 runs (10 atoms, 9 bands): from 14 s to 16 s (both of those: 640 irreducible k-points) on 4 vCPUs (AMD EPYC), summing to 45 s.", "BoltzTraP2, band interpolation and search for valleys (10 atoms, 9 bands, 265 irreducible k-points): 2 s on 4 vCPUs (Intel Xeon).", "Together these used 77 vCPU-minutes."]}}